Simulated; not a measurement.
{"formula": "Zn2SnO4", "space_group": "P4_122", "property": "point defect", "of": {"defect": "interstitial H"}, "method": {"name": "r²SCAN supercell at one k-point, searched from several starting structures in PBEsol, corrected for its size, and set against HSE06's band edges, with the energies of the states that are stable or nearly so from a larger supercell of 280 atoms", "program": "VASP 6.6.1, with our DFT code for the band edges and the permittivity, and pydefect 0.10.1 for the correction", "known_error": "Hydrogen's levels were 0.07 eV from measured ones on average in eight semiconductors, though in wide gaps it came out deep where a shallow state is also seen; formation energies were 0.5 eV off for Schottky and Frenkel pairs, nearly all in halides, and a like calculation of neutral oxygen vacancies was 0.8 eV off; those tests had no larger supercell."}, "notes": ["Only its likeliest places were calculated, so a lower one may have been missed. Only the nearest neighbours are listed, so longer bonds may be left out. HSE06 often makes so wide a gap too narrow, by a few tenths of an eV or, in the widest, by over 2 eV, so levels may lie further from one edge or both than is given, and one just inside the true gap may be missed. The edges' error also passes into the formation energies of charged states, and of those with a shallow or localised carrier.", "The remaining notes are on the crystal's structure and ground state.", "The gap of an oxide of Zn, Cd, In or tetravalent Sn in r²SCAN is often half the real one."], "caution": "Some of these results are doubtful; see the notes after them.", "values": {"host_band_gap_eV": 3.26, "stable_charges": [1, 0], "transition_levels": [{"charges": "+1/0", "above_valence_band_eV": 3.23, "below_conduction_band_eV": 0.03, "kind": "shallow donor"}], "formation_energy_with_fermi_level_at_valence_band_top_eV": {"+1": -1.67, "0": 1.56}, "formation_energy_with_fermi_level_in_mid_gap_eV": -0.04, "growth_for_these_energies": {"favours_the_defect": "most", "chemical_potentials_from_elements_at_0_K_eV": {"H": -0.71}, "in_equilibrium_with": ["H₂ gas at 1000 K and 1 bar"]}}, "structure": {"cell": {"a": 6.133, "c": 8.615}, "sites": [["Zn", "4a", 0, 0.2249, 0], ["Zn", "4c", 0.2538, 0.2538, 0.375], ["Sn", "4b", 0.5, 0.234, 0], ["O", "8d", 0.0102, 0.2554, 0.7561], ["O", "8d", 0.2574, 0.4776, 0.9901]], "relaxed_in": "r²SCAN", "starting_structure": "a calculated one from the Alexandria database"}, "ground_state": {"method": "r²SCAN", "program": "our DFT code", "energy_above_hull_meV_per_atom": 8, "magnetic_order": "none"}, "notes_on_the_results": {"notes": ["Charges from +1 to −1 were calculated, in a supercell of 112 atoms whose images lie 12.2 Å apart. There, at one mean-value k-point, away from Γ, VASP relaxed 26 defect structures with PBEsol, and then, with r²SCAN, the best at each charge that the defect held. A relaxation stops, often at its first step in the second functional, once it is predicted to gain under 4 meV more in the first or 8 meV in the second, and that gain is counted. One that runs out of steps may have up to 50 meV left. The size correction (after Kumagai and Oba) uses a static permittivity of 11.0.", "Aligned by the mean electrostatic potential, HSE06's valence-band top lies 0.96 eV below r²SCAN's, and its conduction-band bottom 0.29 eV above r²SCAN's, whose gap is 2.01 eV with the supercell's settings. These values leave out spin–orbit coupling, which hardly changes the ground state's gap. Unless it is said below, a deep level stays put while those edges move, so its depth changes by that edge's shift.", "With r²SCAN, VASP also relaxed the states that are stable or nearly so in a larger supercell, of 280 atoms whose images lie 16.2 Å apart, and corrected them likewise. That changed their energies by +0.01 eV at +1. The results include those changes, while the structures and any other state's energy are the first cell's. Counting from the valence-band top, the first cell alone gave (+1/0) shallow, about 0.028 eV from the conduction-band bottom by a hydrogen-like model.", "The level (+1/0) is shallow: no deeper state of its electron was found by a search that began in PBEsol, and a hydrogen-like model with a calculated band mass of 0.25 free-electron masses binds it by roughly 0.028 eV.", "At a charge of +1, it has 1 O at 0.99 Å.", "With the Fermi level at the valence-band top, the formation energy is 6.17 eV at a charge of −1. By these runs that charge is never stable, and in a larger cell the defect may not keep it.", "H₂ is taken as no richer than at 1000 K and 1 bar, and all else is at 0 K. Steam and hydrogen's other gaseous compounds are counted only as solids at 0 K, so in a crystal that hydrogen reduces easily the true formation energy is higher. With the Fermi level less than 1.67 eV above the valence-band top its energy is below zero, so it would form until it had pushed the Fermi level back."]}, "run_times": {"this_property": ["Our DFT code, HSE06 single point with band energies (28 atoms, 32 k-points, bands at 2 k-points): 2.3 min on 16 vCPUs (AMD EPYC).", "Our DFT code, r²SCAN single point with band energies (28 atoms, 64 k-points, bands at 4 k-points): 20 s on 4 vCPUs (AMD EPYC).", "Our DFT code, r²SCAN DFPT Γ-point phonons, permittivity and Born charges with their ground state (28 atoms, 54 k-points, further k-points of its own for the field's response): 2.7 min on 16 vCPUs (AMD EPYC).", "pydefect, finite-size charge corrections, 27 runs: 2 to 4 s each on 4 vCPUs (AMD EPYC), summing to 79 s.", "Its runs, timed or not, include those on the perfect crystal, and any on an element, but not those behind its hull of competing phases."]}}